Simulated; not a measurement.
{"formula": "FrLiCdTe2", "space_group": "I-4m2", "property": "spin–orbit splittings at the band edges", "method": {"name": "r²SCAN with spin–orbit coupling", "program": "dft", "known_error": "In our tests on 11 semiconductors with no atom heavier than tellurium, r²SCAN's split-off energies were typically 5% under the measured ones (in Carrier and Wei, arXiv:cond-mat/0403409), while its gaps are usually too narrow, and its spin splittings have had only one test against measurement (Sakano et al., arXiv:1205.3005)."}, "notes": ["The bands, and so the gap, were made self-consistent with spin–orbit coupling, with no atom moved.", "The remaining notes are on the crystal's structure and ground state.", "Nearly all the compounds of Fr from which the hull is built are copies of like elements' compounds, so a missing competing phase is likelier than usual.", "The gap in r²SCAN+rVV10 is typically 20 to 30% too narrow, by our tests.", "With spin–orbit coupling a gap in r²SCAN+rVV10 is usually too narrow, so it needn't be nearer the real one than the gap without."], "structure": {"cell": {"a": 4.649, "c": 15.787}, "sites": [["Fr", "2a", 0, 0, 0], ["Li", "2c", 0, 0.5, 0.25], ["Cd", "2d", 0, 0.5, 0.75], ["Te", "4e", 0, 0, 0.3551]], "relaxed_in": "r²SCAN+rVV10", "starting_structure": "a guess, made by putting other elements into another crystal's structure, with its cell estimated from like compounds, by learned potentials and a fit to DFT's volumes"}, "values": {"r²SCAN_gap_without_the_coupling_eV": 1.97, "r²SCAN_gap_with_the_coupling_eV": 1.69, "valence_top_at": "Γ", "conduction_bottom_at": "Γ", "valence_split_off_energy_eV": 0.89, "valence_spin_splitting_meV": 0, "valence_spin_splitting_coefficient_α_eV_Å": "under 0.05", "conduction_spin_splitting_meV": 1, "conduction_spin_splitting_coefficient_α_eV_Å": 0.18}, "ground_state": {"method": "r²SCAN+rVV10", "program": "dft", "energy_above_hull_meV_per_atom": 0, "magnetic_order": "none"}, "notes_on_the_results": {"notes": ["Without the coupling, the valence edge at Γ has three levels within 14 meV. With it, the second pair of levels there lies 12 meV lower than the first, and the third 894 meV lower. That fits one threefold level which the crystal field has split, with a split-off energy of 888 meV, though the levels' orbitals weren't examined.", "Without the coupling, the conduction edge isn't a threefold level that lies clear of the other bands, so it gets no split-off energy.", "Spins at the valence edge: the band's two branches lie within 1 meV of each other. Near Γ they have no splitting that is linear in k, or one with a coefficient under 0.05 eV Å. The fit gives about 0.049, which is too small to be resolved here.", "Spins at the conduction edge: the band's two branches lie 1.2 meV apart. The edge lies 0.004 Å⁻¹ from Γ, where time reversal makes them meet, and under 1 meV lower than the band there. Near Γ they part by 2αk, with a linear coefficient α of 0.18 eV Å across [0 0 1] and next to nothing along it. The spins turn the opposite way to k as k goes round the point, in Dresselhaus's pattern. Their component along any one axis makes up at most 50% of their squared length, with each direction of k weighted by its splitting squared. Rashba's pattern makes up 0% of the spins' squared length, with the same weights."]}, "run_times": {"this_property": ["r²SCAN single point, 2 runs (5 atoms): 6 s (75 k-points) and 13 s (243 k-points) on 4 vCPUs (Intel Xeon).", "r²SCAN single point with band energies, 2 runs (5 atoms, 75 k-points): 8 s (bands at 3 k-points) and 15 s (bands at 54 k-points) on 4 vCPUs (Intel Xeon).", "r²SCAN+SOC single point with band energies (5 atoms, 75 k-points, with a search for the band edges over many further k-points): 57 s on 16 vCPUs (Intel Xeon).", "Together these used 18 vCPU-minutes."]}}